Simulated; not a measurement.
{"step": "Mo(HCl)NCl2* → MoNCl2* + HCl*", "face": "β-Mo₂N(001)", "about": "Part of a network of reactions for the thermal atomic layer deposition of Mo2N on itself. The slab was cut from the crystal at rev-vdW-DF2's lattice (a = 4.244, c = 7.987 Å), and is 10.3 Å thick, with its lowest 67% of atoms held and Mo and N outermost. In rev-vdW-DF2 it had the lowest surface energy of 12 endings with the film's own formula, of 8 low-index faces that aren't polar, each in its smallest cell. In rev-vdW-DF2's tests of this slab with Cl, CO and an adatom, a finer k-mesh than the energies' moved an energy of adsorption by up to 0.03 eV (1.3%), a wider cell (where the site was the same) by 0.01 eV (0.4%), and more held layers by 0.01 eV (0.6%), where the percentages are of those energies' mean size. In rev-vdW-DF2 3.5% of the bulk crystal's phonon modes are imaginary, down to 125i cm⁻¹, so it may distort, though this slab didn't. By that functional's static energies this ending would take up more N wherever the film is stable, so a lone fragment here binds to a face that would probably be partly covered. Vibrations are taken on a rigid slab, so by the reduced mass the stretch of a bond to one of its N, other than H's, can be a quarter or more too low. The film is taken to be this form of the crystal, though it may grow in another, or be amorphous.", "method": "Plane-wave PAW DFT in our DFT code. rev-vdW-DF2 made the structures and vibrations, from starts that learned potentials proposed, and r²SCAN+rVV10, optB88-vdW and RPBE are single points on those structures. optB88-vdW is close kin to rev-vdW-DF2, so their agreement shows little, and RPBE has no dispersion, so it binds large fragments too weakly. A star marks what is adsorbed. Each fragment is alone in its cell on a clean face, where a film that grows is crowded and rough. Energies are electronic, with no zero-point energy unless they say so. The slab is Mo72N36, with its lowest 72 atoms held, in a cell of 1.08 nm² by 27.5 Å, with a dipole correction. Its k-mesh is 2×2 shifted for structures and 3×3 shifted for energies, which are extrapolated from a Gaussian smearing of 0.2 eV. Each energy had a search for lower electronic states. rev-vdW-DF2's also tested for a magnet, and the other methods have spin only where it found one. Wavenumbers are with the slab held still, so by the reduced mass the stretch of a bond to one of its atoms is too low, by up to about half where that atom is much the lighter. Reactants and products are each at their lowest found, and apart, from runs that aren't among those timed here. Atoms count as bonded within 1.22 times the sum of their covalent radii plus 0.1 Å, and hollows of different stacking aren't told apart.", "search": "The learned potential PET-MAD began 18 scans and 40 guesses with the bonds half made, and refined the lowest, which it also tried at 24 other places. Another learned potential climbed from 32 copies of the lowest tops. DFT tried 3 of the lowest paths, and a lower one may exist. Moves between sites and conformers are taken to be faster than the step. One calculator jumped between all these structures, which is the likely cause of any warning on its trajectory's energy.", "known_errors": ["Against 15 barriers of small molecules on Ru, Rh, Ir and NiAl, derived from measurements (three are those of functionals that match molecular beams, one of them RPBE), the mean absolute error was 0.41 eV (46% of the mean size) in rev-vdW-DF2, 0.50 (55%) in r²SCAN+rVV10, 0.35 (39%) in optB88-vdW and 0.16 (18%) in RPBE. On average rev-vdW-DF2 put the 7 from the gas 0.56 eV (77%) too low, the 5 splittings on the surface 0.29 eV (31%) too low and the 3 recombinations 0.28 eV (22%) too high. In rev-vdW-DF2, 29 differences between them of over 0.2 eV (0.87 on average) were 58% off, and 86% had the right sign. So rev-vdW-DF2 missed our pass mark (0.2 eV and 25%, with differences under 50% off and 85% right in sign). RPBE met it. Trends between faces are barely tested. No measured case had a halogen, a precursor or a large ligand, or was on Mo or a silicide.", "In all 26 whole reactions that were checked against tabulated enthalpies (of metal halides, carbonyls and RuO₄), all four methods put the way from the gaseous precursor to the film too far uphill, by a mean 1.6 to 1.9 eV a molecule (47% to 57% of the mean size). Their spread doesn't show this error, and how it's shared among the steps is unknown.", "A random 162 steps were searched again on PET-MAD alone, about three times as hard and from another seed. In rev-vdW-DF2 its top was over 0.1 eV lower (about 14% of a typical barrier) in 24, and that much higher in 11. Only 10 of the lower ones were converged saddles that lead to the products, and those were at most 0.5 eV lower.", "As a test of the program alone, VASP made r²SCAN+rVV10 single points on the same structures for 1099 steps of smaller fragments without spin. Its barriers differed from our DFT code's by a mean 0.004 eV (0.6% of their mean size), and by at most 0.03."], "outcome": "The top is a saddle that was converged on DFT's forces, with a negative curvature along its mode. DFT relaxations from its two sides gave the structures before and after it. Those could stop at 0.05 eV/Å, so either may be a shelf and no true minimum. The Mo–Cl distance is already 3.06 Å in the minimum before this saddle, as such a bond is stretched in the reactant too.", "top_above_the_reactants_eV": {"rev-vdW-DF2": 0.1, "r²SCAN+rVV10": 0.11, "optB88-vdW": 0.07, "RPBE": 0.0, "range": "0.11 eV, of values near zero (0.04 eV without RPBE)"}, "reaction_energy_eV": {"rev-vdW-DF2": -0.01, "r²SCAN+rVV10": 0.03, "optB88-vdW": -0.02, "RPBE": -0.12, "range": "0.15 eV, of values near zero (0.05 eV without RPBE)", "signs": "too near zero to tell"}, "rates": {"about": "By transition-state theory, at kT/h over the highest in free energy of the top and the two sides, with no tunnelling, diffusion or count of equivalent paths. Where two fragments meet, a constant is per site, and is to be multiplied by both coverages. The adsorbate's atoms vibrate harmonically on a rigid slab, with imaginary modes and those under 50 cm⁻¹ raised to that, which understates the entropy of what is loosely bound.", "°C": [200, 300, 400], "forward": {"rev-vdW-DF2_zero_point_change_to_the_top_eV": 0.0, "rev-vdW-DF2_prefactor_over_the_top_at_300_°C_per_s": "4.4e+12", "log10_rate_constant_per_s": {"rev-vdW-DF2": [11.6, 11.8, 11.9], "r²SCAN+rVV10": [11.4, 11.7, 11.8], "optB88-vdW": [11.9, 12.0, 12.1], "RPBE": [12.6, 12.6, 12.6], "range": [1.2, 0.9, 0.8], "range_without_RPBE": [0.5, 0.3, 0.3]}}, "backward": {"rev-vdW-DF2_zero_point_change_to_the_top_eV": 0.01, "rev-vdW-DF2_prefactor_over_the_top_at_300_°C_per_s": "4.5e+11", "log10_rate_constant_per_s": {"rev-vdW-DF2": [10.5, 10.7, 10.8], "r²SCAN+rVV10": [10.7, 10.9, 11.0], "optB88-vdW": [10.6, 10.8, 10.9], "RPBE": [10.3, 10.5, 10.7], "range": [0.4, 0.4, 0.3], "range_without_RPBE": [0.2, 0.2, 0.2]}}}, "in_rev-vdW-DF2": {"apart": {"Mo(HCl)NCl2*": "Mo to 4 Mo; Cl to 1 Mo (×3); N to 1 Mo", "MoNCl2*": "Mo to 4 Mo; Cl to 1 Mo (×2); N to 1 Mo", "HCl*": "Cl to 1 Mo"}, "along_the_path": {"before": {"eV_against_the_top_on_the_structures_mesh": -0.1, "parting_Mo1–Cl2_Å": 3.06, "bonded": "Mo to 4 Mo; Cl to 1 Mo (×3); N to 1 Mo"}, "top": {"eV_against_the_top_on_the_structures_mesh": 0.0, "parting_Mo1–Cl2_Å": 3.8, "bonded": "Mo to 4 Mo; Cl to 1 Mo (×2); N to 1 Mo"}, "after": {"eV_against_the_top_on_the_structures_mesh": -0.25, "parting_Mo1–Cl2_Å": 4.89, "bonded": "Mo to 4 Mo; Cl to 1 Mo (×3); N to 1 Mo"}}, "at_the_top": {"bonds_to_the_slab_Å": {"Mo1–Mo(s)": [2.71, 2.88, 2.9, 3.21], "Cl4–Mo(s)": [2.52], "Cl5–Mo(s)": [2.57], "N6–Mo(s)": [2.06]}, "own_bonds_Å": {"Cl2–H3": 1.33, "Mo1–Cl4": 2.4, "Mo1–Cl5": 2.43, "Mo1–N6": 1.72}, "bader_charge_e": -1.03, "bader_charges_e": {"Mo1": 1.1, "Cl2": -0.37, "H3": 0.33, "Cl4": -0.58, "Cl5": -0.59, "N6": -0.92}, "work_function_eV": {"clean": 4.15, "with_it": 4.25}, "d_band_centre_of_the_bonded_atoms_when_clean_eV": -0.3, "largest_move_of_a_slab_atom_Å": 0.13, "wavenumbers_cm-1": "54i 56 81 89 96 111 143 160 177 194 272 292 331 432 463 490 884 2336", "structure_Å": "Mo1 0.00 0.00 1.80; Cl2 1.95 3.19 2.45; H3 0.64 3.00 2.57; Cl4 1.96 -1.28 2.31; Cl5 -1.26 2.01 2.34; N6 -1.23 -1.20 1.79; Mo(s) -1.25 -1.24 -0.27; Mo(s) 1.72 1.73 -0.29; Mo(s) -1.23 1.69 -0.21; Mo(s) 1.71 -1.19 -0.19"}}, "run_times": ["a search for a fragment's poses with the learned potential PET-MAD (114 atoms): 1,016 s on 16 vCPUs (Intel Xeon).", "a search for a step's saddles with the learned potential PET-MAD (114 atoms): 2,245 s on 16 vCPUs (AMD EPYC).", "rev-vdW-DF2 search for a saddle and its ends in our DFT code, with the learned potential PET-MAD choosing the steps, 5 runs (114 atoms): 291 to 4,856 s each on 16 vCPUs (AMD EPYC, Intel Xeon).", "rev-vdW-DF2 relaxation of a slab in our DFT code (108 atoms): 56 s on 16 vCPUs (AMD EPYC).", "rev-vdW-DF2 single point on a slab in our DFT code, with a search for lower electronic states, 3 runs (108 to 114 atoms): 31 to 1,579 s each on 16 vCPUs (AMD EPYC, Intel Xeon).", "r²SCAN+rVV10 single point on a slab in our DFT code, with a search for lower electronic states, 2 runs (108 to 114 atoms): 227 to 333 s each on 16 vCPUs (AMD EPYC).", "optB88-vdW single point on a slab in our DFT code, with a search for lower electronic states, 2 runs (108 to 114 atoms): 89 to 95 s each on 16 vCPUs (AMD EPYC, Intel Xeon).", "RPBE single point on a slab in our DFT code, with a search for lower electronic states, 2 runs (108 to 114 atoms): 56 to 122 s each on 16 vCPUs (AMD EPYC, Intel Xeon).", "searches for saddles and their ends with a learned potential, and not DFT (114 atoms): 23 s on one shared H100.", "rev-vdW-DF2 force constants of an adsorbate by finite differences in our DFT code (114 atoms): 767 s on 16 vCPUs (AMD EPYC)."]}